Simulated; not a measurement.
{"title": "Next cycle's ligand exchange, on β-Si₃N₄(0001) with 6.0 NH₂ and 6.0 NH per nm²: first GaMe₃ binds at N–H and loses Me as CH₄; then NH₃ replaces the grafted group's Me with NH₂, releasing CH₄ (twice); and in this step TaCl₅ binds at the grafted group's N–H and loses Cl as HCl", "sort": "next cycle's ligand exchange", "process": "Steps of this sort occur in a precursor's half-cycle of atomic layer deposition. These molecules and this surface are one of many combinations that were calculated for comparison, and need not be a working process.", "equation": "Ga–N–H* + TaCl₅ → Ga–N–TaCl₄* + HCl", "notation": "A star marks what is bound to the surface. The atoms before a grafted atom count the surface's hydrogens that its ligands have taken, and it may be bonded to more. Me is methyl.", "surface": "β-Si₃N₄(0001) with 6.0 NH₂ and 6.0 NH per nm², carrying the product of N–H* + GaMe₃ → N–GaMe₂* + CH₄, and then of N–GaMe₂* + NH₃ → N–GaMe(NH₂)* + CH₄, and then of N–GaMe(NH₂)* + NH₃ → N–Ga(NH₂)₂* + CH₄. Its Ga atom is bonded to one N and one NH₂ of the face's own", "molecules": ["GaMe₃, trimethylgallium (TMGa)", "NH₃, ammonia", "TaCl₅, tantalum pentachloride", "HCl, hydrogen chloride"], "series": [{"series": "on β-Si₃N₄(0001) with 6.0 NH₂ and 6.0 NH per nm², at a grafted M–NH₂: TaCl₅ binds at N–H and loses Cl as HCl", "what_changes": "the hydroxide or amide that is grafted beneath", "here": "Ga(NH₂)₂"}], "method": {"slab": "The slab was cut from the bulk crystal, with five atomic planes. Its lowest layers are held at the bulk's places, and their cut bonds are capped with H. Its top was annealed with the learned potential PET-MAD-S 1.6, and r²SCAN+rVV10 then chose among several forms. The cell has r²SCAN+rVV10's own lattice constants. The crystal's own narrow channels run straight through the slab, to its held back. For this record DFT relaxed all but the 60 held atoms of the slab's 165 (GaSi₄₅N₇₁H₄₈), in a periodic cell of 13.16 by 13.16 Å at 120° (1.50 nm²) that is 27.5 Å high. Any DFT that went into making the slab beforehand, as for its lattice constants, was done in our DFT code, another plane-wave PAW code.", "dft": "Plane-wave PAW DFT in VASP 6.6.1, with a cutoff of 500 eV, the Γ point alone, Gaussian smearing of 0.01 eV and a dipole correction. Each gas is one molecule in a box, at the same cutoff. The PAW datasets are VASP's Cl_h, Ga_d, H_GW, N_GW_new, Si and Ta_sv_GW, whose projectors are applied in real space on slabs. Structures were converged on r²SCAN+rVV10's own forces, to 0.03 eV/Å unless a doubt says otherwise, by our optimiser, in which a learned potential only chooses the next point. Each energy is then a single point from a fresh start, with its total moment held at a whole number. Where a closed shell on a slab had orbitals that polarise easily, or a narrow gap, a start with opposed moments was tried too, and a triplet if that won, if the gap was narrow or, in r²SCAN+rVV10, if one atom had filled and empty levels close together. A molecule with a small gap was tried at other total moments. Other methods began from r²SCAN+rVV10's moments, and on a slab kept an open shell's total. The lowest state is given, and that search can miss a lower one. The values in HSE06-D3(BJ), rev-vdW-DF2 and RPBE are such single points on r²SCAN+rVV10's structures, and not those methods' own minima or saddles. RPBE has no dispersion term, so can put a state that dispersion binds, as it does a large adsorbed molecule, far too high. Short launches in RPBE start each run, seed its spins, and print the charges of r²SCAN+rVV10's orbitals, which they then hold still. Their energies and forces, of which VASP can warn, aren't used.", "search": "Paths were searched with the potential PET-MAD (PET-MAD-S 1.6, learned from r²SCAN without spin), with D3(BJ) added. From 14 choices of reacting atoms it relaxed 224 poses with the bonds half made, tried to climb from 34 of them to saddles, and drove the bonds from 20 other starts, and found 39 paths, repeats included. The choices were of these sorts: at an NH₂ bonded to one Ga, with that group's own hydrogen; at an NH₂ bonded to one Ga, with the proton brought to an NH₂ bonded to one Si; at an NH₂ bonded to one Ga, with the proton brought to an NH bonded to two Si; at an NH₂ bonded to one Ga, with the proton brought to an NH₂ bonded to one Ga. A second learned potential made 167 further searches for saddles and relaxed 200 poses of the adsorbed gas. The path that is given began as the second potential's proposal. 8 of the lowest paths were then tried in DFT. The record gives one that runs downhill from the gas if there is one, and otherwise the lowest, preferring those without side reactions. Each saddle has a negative curvature in DFT, and was followed down on both sides. A lower path, or another reaction altogether, may exist. Any barrier between the gas and the path's start wasn't searched for in DFT.", "zero_point_terms": "They are harmonic, from the vibrations of 10 atoms at and around the reacting bonds, with all the others held. Each is for r²SCAN+rVV10's own states, and needn't suit a method whose value is between others. DFT's are from central differences of 0.03 Å, which soften the turning of an X–H, so that a free H₂'s or HF's reads up to about 200i cm⁻¹. "}, "known_errors": ["This sort of step missed our check against measurements. Against 4 measured apparent activation energies, of silanes with silica's OH and of water with Al–CH₃, with zero-point terms added, r²SCAN+rVV10 was off by 0.27 eV on average (31% of their mean size), and too low in 2. On the same structures the error was 0.26 eV (30%) in HSE06-D3(BJ), 0.28 eV (33%) in rev-vdW-DF2, 0.48 eV (56%) in RPBE. Of 5 differences over 0.3 eV between those cases, r²SCAN+rVV10 had the right sign in 3, and was off by 0.45 eV (55%) on average. One reference was measured in supercritical CO₂, and one is our slope through two measured rates. No barrier of a metal precursor, or on a nitride, was checked. As a rough test of energies, one molecule's ligand exchanges in r²SCAN+rVV10 released this share of a whole cycle's measured heat, which includes the film's condensation: 72% for Al₂O₃. These checks, and any counts of repeated searches, are from calculations in our DFT code, another code. On our DFT code's structures for 81 cases, VASP's barriers and energies differed from that code's by a mean 0.016 eV in r²SCAN+rVV10 (1.4% of their mean size), by 0.009 eV or less in HSE06-D3(BJ) and RPBE (under 1%), and by 0.031 eV in rev-vdW-DF2 (3%). In the 38 quickest of 64 cases that were repeated whole, r²SCAN+rVV10's values differed by a median 0.013 eV (1%). But three of those searches ended with another path or site, and had values up to fourfold, or 1.5 eV, apart.", "In 97 random steps of this kind, searched with one potential, a second search with twice the tries found a path more than 0.1 eV lower, or one with no barrier, in 16, where barriers averaged 0.9 eV. Three slower ones hadn't ended, and neither search can find a mechanism that wasn't among its routes.", "In our DFT code, a finer k-mesh moved barriers and reaction energies by under 0.01 eV on average (under 1%), and by 0.17 eV at most.", "Energies are electronic ones, extrapolated to no smearing, with no zero-point, thermal or entropy terms and no spin–orbit coupling. They hold for this slab and coverage, and the slab's size wasn't varied for this case."], "reacting_bonds": {"site_and_mechanism": "at an NH₂ bonded to one Ga, with that group's own hydrogen", "bonds_to_form": ["Ta166–N162"], "bonds_to_break": ["N162–H164", "Ta166–Cl167"], "pairs_that_the_search_drew_together": ["H164–Cl167"]}, "outcome": "Two saddles were found on the path. The path's largest rise is from intermediate 1 to the products apart.", "values": [{"quantity": "barrier", "definition": "The energy of saddle 2 less that of intermediate 1. It's the path's largest rise from a minimum to a later saddle. In RPBE, another of the path's saddles or minima gives a larger value, which is the one given.", "eV": {"r²SCAN+rVV10": 0.72, "HSE06-D3(BJ)": 0.73, "rev-vdW-DF2": 0.71, "RPBE": 0.55}, "agreement": "The slab's 3 methods with dispersion span 0.02 eV, or 3% of r²SCAN+rVV10's value.", "zero_point_term_to_add_eV": {"r²SCAN+rVV10": -0.15}}, {"quantity": "saddle's energy from the gas", "definition": "The energy of saddle 2 less that of the reactants apart. It's negative where the saddle lies below the gas's level.", "eV": {"r²SCAN+rVV10": -1.6, "HSE06-D3(BJ)": -1.75, "rev-vdW-DF2": -1.4, "RPBE": -0.39}, "agreement": "The slab's 3 methods with dispersion agree on the sign, and span 0.35 eV, or 22% of r²SCAN+rVV10's value. RPBE, without dispersion, has the same sign as r²SCAN+rVV10.", "zero_point_term_to_add_eV": {"r²SCAN+rVV10": -0.12}}, {"quantity": "reverse barrier, out of an earlier well", "definition": "The energy of saddle 1 less that of intermediate 1. It's the largest such rise on the way back from the path's end. Intermediate 1 comes before the step's own change is complete, and from the path's end back to it the largest rise is only 0.10 eV in r²SCAN+rVV10.", "eV": {"r²SCAN+rVV10": 0.49, "HSE06-D3(BJ)": 0.52, "rev-vdW-DF2": 0.45, "RPBE": 0.48}, "agreement": "The slab's 3 methods with dispersion span 0.07 eV, or 14% of r²SCAN+rVV10's value.", "zero_point_term_to_add_eV": {"r²SCAN+rVV10": 0.01}}, {"quantity": "largest rise", "definition": "Each method's own largest rise from one state to a later one, between the reactants and the products, among the states that it calculated. In r²SCAN+rVV10 it's from intermediate 1 to the products apart.", "eV": {"r²SCAN+rVV10": 1.11, "HSE06-D3(BJ)": 1.1, "rev-vdW-DF2": 1.05, "RPBE": 0.55}, "agreement": "The slab's 3 methods with dispersion span 0.06 eV, or 5% of r²SCAN+rVV10's value.", "zero_point_term_to_add_eV": {"r²SCAN+rVV10": -0.18}}, {"quantity": "adsorption energy", "definition": "The energy of the adsorbed complex less that of the reactants apart. It's negative where the gas binds, before it reacts. Only places near the reacting sites were searched.", "eV": {"r²SCAN+rVV10": -2.16, "HSE06-D3(BJ)": -2.26, "rev-vdW-DF2": -1.94, "RPBE": -0.94}, "agreement": "The slab's 3 methods with dispersion agree on the sign, and span 0.32 eV, or 15% of r²SCAN+rVV10's value. RPBE, without dispersion, has the same sign as r²SCAN+rVV10.", "zero_point_term_to_add_eV": {"r²SCAN+rVV10": 0.07}}, {"quantity": "reaction energy", "definition": "The energy of the products apart less that of the reactants apart. It's negative where the step releases energy. The surface after was relaxed from this path's end, and may not be in its lowest form.", "eV": {"r²SCAN+rVV10": -1.21, "HSE06-D3(BJ)": -1.38, "rev-vdW-DF2": -1.06, "RPBE": -0.45}, "agreement": "The slab's 3 methods with dispersion agree on the sign, and span 0.32 eV, or 26% of r²SCAN+rVV10's value. RPBE, without dispersion, has the same sign as r²SCAN+rVV10.", "zero_point_term_to_add_eV": {"r²SCAN+rVV10": -0.14}}, {"quantity": "reaction energy to the lowest product found", "definition": "The same equation's energy, to the lowest product of a separate search over sites and conformers, which a learned potential proposed and DFT relaxed. No path to that product was calculated. This case's series take this value. Its route or site, before it relaxed: at an NH₂ bonded to one Ga, with the proton brought to an NH₂ bonded to one Si. In it N140 is bonded to H144, H146 and Si88; N158 is bonded to H161, Ga157 and Ta166; Ta166 is bonded to N158, N162, Cl167, Cl170, Cl169 and Cl171.", "eV": {"r²SCAN+rVV10": -1.42, "HSE06-D3(BJ)": -1.61, "rev-vdW-DF2": -1.27, "RPBE": -0.57}, "agreement": "The slab's 3 methods with dispersion agree on the sign, and span 0.34 eV, or 24% of r²SCAN+rVV10's value. RPBE, without dispersion, has the same sign as r²SCAN+rVV10."}, {"quantity": "reaction energy before anything leaves", "definition": "The energy of the path's end less that of the reactants apart.", "eV": {"r²SCAN+rVV10": -1.69, "HSE06-D3(BJ)": -1.84, "rev-vdW-DF2": -1.51, "RPBE": -0.51}, "agreement": "The slab's 3 methods with dispersion agree on the sign, and span 0.33 eV, or 20% of r²SCAN+rVV10's value. RPBE, without dispersion, has the same sign as r²SCAN+rVV10.", "zero_point_term_to_add_eV": {"r²SCAN+rVV10": -0.1}}, {"quantity": "desorption energy of what leaves", "definition": "The energy of the products apart less that of the path's end. It includes the surface's relaxation afterwards, and no barrier to it was searched for.", "eV": {"r²SCAN+rVV10": 0.48, "HSE06-D3(BJ)": 0.47, "rev-vdW-DF2": 0.45, "RPBE": 0.07}, "agreement": "The slab's 3 methods with dispersion agree on the sign, and span 0.03 eV, or 6% of r²SCAN+rVV10's value. RPBE, without dispersion, has the same sign as r²SCAN+rVV10.", "zero_point_term_to_add_eV": {"r²SCAN+rVV10": -0.04}}], "rate_constants": {"about": "log₁₀ of rates in s⁻¹ over one saddle at one site, by harmonic transition-state theory. Each takes its method's energies, and r²SCAN+rVV10's quantum vibrations of the atoms that the zero-point terms cover, with those under 50 cm⁻¹ raised to that. The spread is that of the methods with dispersion. It isn't the whole error, since tunnelling, other paths, anharmonic motion and the other atoms' entropy are left out. None is given where a barrier is too low for the theory, or from a molecule that the method binds by under 3kT. They haven't been checked against measurements, and aren't rates of growth or etching.", "tables": [{"of": "From intermediate 1 over saddle 2. In RPBE another saddle or minimum gives a larger rise, so there the step is probably slower. The products lie above this saddle, so the whole step can be far slower.", "rates": [{"celsius": 100, "log10_per_second": {"r²SCAN+rVV10": 5.7, "HSE06-D3(BJ)": 5.6, "rev-vdW-DF2": 5.9, "RPBE": 8.6}, "spread_in_decades": 0.3}, {"celsius": 200, "log10_per_second": {"r²SCAN+rVV10": 7.5, "HSE06-D3(BJ)": 7.5, "rev-vdW-DF2": 7.7, "RPBE": 9.8}, "spread_in_decades": 0.2}, {"celsius": 300, "log10_per_second": {"r²SCAN+rVV10": 8.7, "HSE06-D3(BJ)": 8.7, "rev-vdW-DF2": 8.8, "RPBE": 10.6}, "spread_in_decades": 0.1}, {"celsius": 400, "log10_per_second": {"r²SCAN+rVV10": 9.6, "HSE06-D3(BJ)": 9.5, "rev-vdW-DF2": 9.7, "RPBE": 11.2}, "spread_in_decades": 0.2}]}, {"of": "Backwards from intermediate 1 over saddle 1.", "rates": [{"celsius": 100, "log10_per_second": {"r²SCAN+rVV10": 5.4, "HSE06-D3(BJ)": 5.0, "rev-vdW-DF2": 5.9, "RPBE": 5.5}, "spread_in_decades": 0.9}, {"celsius": 200, "log10_per_second": {"r²SCAN+rVV10": 6.8, "HSE06-D3(BJ)": 6.5, "rev-vdW-DF2": 7.2, "RPBE": 6.9}, "spread_in_decades": 0.7}, {"celsius": 300, "log10_per_second": {"r²SCAN+rVV10": 7.8, "HSE06-D3(BJ)": 7.5, "rev-vdW-DF2": 8.1, "RPBE": 7.9}, "spread_in_decades": 0.6}, {"celsius": 400, "log10_per_second": {"r²SCAN+rVV10": 8.4, "HSE06-D3(BJ)": 8.2, "rev-vdW-DF2": 8.7, "RPBE": 8.5}, "spread_in_decades": 0.5}]}]}, "notes": ["Where two minima follow each other on the path, the saddle between them wasn't located. They can differ in conformation or in bonding.", "HSE06-D3(BJ)'s exact exchange is on VASP's coarser grid (PRECFOCK = Fast). "], "states": {"about": "All of these are r²SCAN+rVV10's, unless a key names another method. An atom's number is its place in the cell, and a bonded neighbour is any atom within about 1.3 times the sum of the covalent radii, which at a saddle can be a mere contact. Energies count from the surface before the step, with any arriving gas far away. An imaginary wavenumber is from DFT's curvature along a direction that the optimiser's model gave, so its size is roughly a lower limit. Stiff vibrations are the harmonic ones above 1300 cm⁻¹, of the atoms around the reacting bonds alone. A slab's gap and edges are those of the whole thin slab at its k-points, surface states and underside included, so they aren't the material's own. Where a molecule has no bound empty level, its LUMO is a state of its box. The dipole is the whole cell's, and is positive where its positive end is on top. Bader's charges are from VASP's smooth valence density, in basins that critic2 found, and in tests lay up to 0.23 e from those of our DFT code (about 6% of Si's, and 10% of H's). ", "in_order": [{"state": "the surface before the step", "is": "a minimum", "lengths_Å": {"N162–H164": 1.02}, "stiff_vibrations_per_cm": [1568, 3438, 3522], "bonded_neighbours_Å": {"N162": "H165 1.02, H164 1.02, Ga157 1.91", "H164": "N162 1.02"}, "bader_charges_e": {"N162": -1.36, "H164": 0.37}, "gap_eV": {"r²SCAN+rVV10": 3.74, "HSE06-D3(BJ)": 4.24}, "band_edges_from_the_vacuum_eV": {"r²SCAN+rVV10": {"highest_filled": -4.49, "lowest_empty": -0.75}, "HSE06-D3(BJ)": {"highest_filled": -5.1, "lowest_empty": -0.86}}, "dipole_e_Å": 0.55}, {"state": "the arriving gas", "is": "a molecule of TaCl₅", "lengths_Å": {"Ta166–Cl167": 2.27}, "bonded_neighbours_Å": {"Ta166": "Cl169 2.27, Cl168 2.27, Cl167 2.27, Cl171 2.32, Cl170 2.32", "Cl167": "Ta166 2.27"}, "bader_charges_e": {"Ta166": 2.5, "Cl167": -0.48}, "homo_lumo_gap_eV": {"r²SCAN+rVV10": 3.79, "HSE06-D3(BJ)": 4.65}}, {"state": "the adsorbed complex", "is": "a minimum off the path, the lowest that was found with the gas whole, which may lie at another site", "energy_eV": -2.16, "lengths_Å": {"Ta166–Cl167": 2.3, "Ta166–N162": 2.19, "Ta166–H164": 2.64}, "stiff_vibrations_per_cm": [1573, 3182, 3442], "bonded_neighbours_Å": {"N162": "H164 1.02, H165 1.03, Ga157 1.98, Ta166 2.19", "H164": "N162 1.02", "Ta166": "N162 2.19, Cl167 2.30, Cl168 2.32, Cl170 2.33, Cl171 2.37, Cl169 2.38", "Cl167": "Ta166 2.30"}, "bader_charges_e": {"N162": -1.47, "H164": 0.45, "Ta166": 2.6, "Cl167": -0.52, "sum over the atoms from the gas": -0.22}, "gap_eV": {"r²SCAN+rVV10": 1.65, "HSE06-D3(BJ)": 2.51}, "dipole_e_Å": -0.62}, {"state": "the path's start", "is": "a minimum", "energy_eV": -2.05, "lengths_Å": {"Ta166–N162": 2.26, "N162–H164": 1.02, "Ta166–Cl167": 2.47, "H164–Cl167": 3.56}, "other_bonds_since_the_reactants": "N151–Ga157 and N158–Ta166 formed"}, {"state": "saddle 1", "is": "a saddle", "energy_eV": -1.83, "lengths_Å": {"Ta166–N162": 2.19, "N162–H164": 1.01, "Ta166–Cl167": 3.14, "H164–Cl167": 3.72}, "angles_deg": {"H164–N162–Ta166": 111, "Cl167–Ta166–N162": 63}, "stiff_vibrations_per_cm": [1483, 3313, 3512], "bonded_neighbours_Å": {"N162": "H164 1.01, H165 1.02, Ga157 1.98, Ta166 2.19", "H164": "N162 1.01", "Ta166": "N162 2.19, N158 2.25, Cl168 2.27, Cl171 2.34, Cl169 2.35, Cl170 2.48", "Cl167": "none"}, "bader_charges_e": {"N162": -1.45, "H164": 0.47, "Ta166": 2.59, "Cl167": -0.72}, "gap_eV": {"r²SCAN+rVV10": 1.8, "HSE06-D3(BJ)": 2.71}, "dipole_e_Å": -0.92, "other_bonds_since_the_reactants": "N158–Ta166 formed"}, {"state": "intermediate 1", "is": "a minimum", "energy_eV": -2.32, "lengths_Å": {"Ta166–N162": 2.19, "N162–H164": 1.02, "Ta166–Cl167": 4.35, "H164–Cl167": 3.66}, "stiff_vibrations_per_cm": [1544, 2891, 3505], "bonded_neighbours_Å": {"N162": "H164 1.02, H165 1.05, Ga157 1.98, Ta166 2.19", "H164": "N162 1.02", "Ta166": "N158 2.19, N162 2.19, Cl168 2.29, Cl169 2.32, Cl171 2.32, Cl170 2.36", "Cl167": "none"}, "bader_charges_e": {"N162": -1.47, "H164": 0.46, "Ta166": 2.62, "Cl167": -0.77}, "gap_eV": {"r²SCAN+rVV10": 1.53, "HSE06-D3(BJ)": 2.41}, "dipole_e_Å": -0.65, "other_bonds_since_the_reactants": "N158–Ta166 formed"}, {"state": "intermediate 2", "is": "a minimum", "energy_eV": -2.13, "lengths_Å": {"Ta166–N162": 2.15, "N162–H164": 1.07, "Ta166–Cl167": 4.42, "H164–Cl167": 1.94}, "other_bonds_since_the_reactants": "N151–Ga157 and N158–Ta166 formed"}, {"state": "saddle 2", "is": "a saddle", "energy_eV": -1.6, "lengths_Å": {"Ta166–N162": 1.96, "N162–H164": 2.21, "Ta166–Cl167": 4.37, "H164–Cl167": 1.3}, "angles_deg": {"H164–N162–Ta166": 96, "Cl167–Ta166–N162": 45}, "imaginary_wavenumber_per_cm": 310, "stiff_vibrations_per_cm": [2683, 3523], "bonded_neighbours_Å": {"N162": "H165 1.01, Ga157 1.92, Ta166 1.96", "H164": "Cl167 1.30", "Ta166": "N162 1.96, N158 2.24, Cl168 2.30, Cl171 2.37, Cl169 2.40, Cl170 2.43", "Cl167": "H164 1.30"}, "bader_charges_e": {"N162": -1.43, "H164": 0.36, "Ta166": 2.6, "Cl167": -0.39}, "gap_eV": {"r²SCAN+rVV10": 2.21, "HSE06-D3(BJ)": 3.13}, "dipole_e_Å": -0.85, "other_bonds_since_the_reactants": "N151–Ga157 and N158–Ta166 formed"}, {"state": "the path's end", "is": "a minimum", "energy_eV": -1.69, "lengths_Å": {"Ta166–N162": 1.94, "N162–H164": 2.9, "Ta166–Cl167": 4.33, "H164–Cl167": 1.32}, "stiff_vibrations_per_cm": [2344, 3525], "bonded_neighbours_Å": {"N162": "H165 1.01, Ga157 1.92, Ta166 1.94", "H164": "Cl167 1.32", "Ta166": "N162 1.94, N158 2.24, Cl168 2.29, Cl171 2.36, Cl169 2.40, Cl170 2.48", "Cl167": "H164 1.32"}, "bader_charges_e": {"N162": -1.41, "H164": 0.38, "Ta166": 2.59, "Cl167": -0.43}, "gap_eV": {"r²SCAN+rVV10": 2.17, "HSE06-D3(BJ)": 3.12}, "dipole_e_Å": -0.84, "other_bonds_since_the_reactants": "N151–Ga157 and N158–Ta166 formed"}, {"state": "the surface after the step", "is": "a minimum", "lengths_Å": {"Ta166–N162": 1.95}, "stiff_vibrations_per_cm": [3537], "bonded_neighbours_Å": {"N162": "H165 1.01, Ga157 1.91, Ta166 1.95", "Ta166": "N162 1.95, N158 2.25, Cl168 2.30, Cl171 2.38, Cl169 2.41, Cl170 2.42"}, "bader_charges_e": {"N162": -1.42, "Ta166": 2.59}, "gap_eV": {"r²SCAN+rVV10": 2.39, "HSE06-D3(BJ)": 3.32}, "band_edges_from_the_vacuum_eV": {"r²SCAN+rVV10": {"highest_filled": -6.23, "lowest_empty": -3.83}, "HSE06-D3(BJ)": {"highest_filled": -6.85, "lowest_empty": -3.53}}, "dipole_e_Å": -0.89, "other_bonds_since_the_reactants": "N151–Ga157 and N158–Ta166 formed"}, {"state": "the leaving gas", "is": "a molecule of HCl", "lengths_Å": {"H164–Cl167": 1.28}, "stiff_vibrations_per_cm": [2975], "bonded_neighbours_Å": {"H164": "Cl167 1.28", "Cl167": "H164 1.28"}, "bader_charges_e": {"H164": 0.3, "Cl167": -0.3}, "homo_lumo_gap_eV": {"r²SCAN+rVV10": 7.79, "HSE06-D3(BJ)": 8.3}}]}, "structures": {"about": "Positions in Å of the reacting groups and the atoms that hold them, with the vacuum along +z. The slab is periodic in its plane, so two bonded atoms may be printed a cell apart. The minima and saddles are r²SCAN+rVV10's.", "the path's start": "Ga157 4.33 9.09 14.55; N158 4.61 7.43 15.47; N162 4.31 9.87 16.36; H164 5.22 10.22 16.63; H165 3.61 10.58 16.57; Ta166 3.89 7.99 17.52; Cl167 1.92 9.47 17.75; Cl168 3.97 8.25 19.80; Cl169 4.72 5.75 17.93; Cl170 6.36 8.44 17.68; Cl171 2.05 6.65 16.69", "saddle 1": "Ga157 4.21 9.09 14.54; N158 4.53 7.46 15.53; N162 4.26 9.96 16.32; H164 5.16 10.36 16.56; H165 3.51 10.63 16.51; Ta166 3.85 8.19 17.55; Cl167 1.50 10.22 17.14; Cl168 3.51 9.09 19.60; Cl169 4.56 6.09 18.33; Cl170 6.29 8.58 17.78; Cl171 1.91 7.03 16.94", "saddle 2": "Ga157 4.34 9.13 14.59; N158 4.57 7.43 15.50; N162 4.31 9.78 16.40; H164 6.24 10.59 17.12; H165 4.10 10.72 16.73; Ta166 4.30 8.22 17.58; Cl167 6.88 11.72 17.09; Cl168 4.24 9.38 19.55; Cl169 4.36 5.88 18.10; Cl170 6.72 8.08 17.66; Cl171 1.95 7.93 17.43", "the path's end": "Ga157 4.36 9.13 14.58; N158 4.53 7.44 15.52; N162 4.30 9.81 16.37; H164 6.97 10.23 17.44; H165 4.42 10.77 16.69; Ta166 4.25 8.29 17.58; Cl167 7.11 11.51 17.14; Cl168 4.22 9.48 19.54; Cl169 4.42 5.96 18.14; Cl170 6.73 8.20 17.69; Cl171 1.92 7.95 17.45"}, "notes_on_the_results": {"doubts": ["The barrier counts from intermediate 1, in which a bond has already changed, and which lies 0.16 eV below the whole adsorbed gas."]}, "run_times": ["search for the lowest product with the learned potential PET-MAD and D3(BJ), 4 runs (170 to 172 atoms): 643 to 1,481 s each on 16 vCPUs (AMD EPYC, Intel Xeon).", "first guesses at the step's saddles with the learned potential PET-MAD and D3(BJ), 4 runs (170 to 172 atoms): 449 to 1,197 s each on 16 vCPUs (AMD EPYC, Intel Xeon).", "relaxations with a learned potential, and not DFT, 5 runs (165 to 171 atoms): 24 to 54 s each on one shared H100.", "checks of the proposed structures with the learned potential PET-MAD and D3(BJ), 5 runs (170 to 172 atoms): 46 to 457 s each on 8 vCPUs (AMD EPYC, Intel Xeon).", "r²SCAN+rVV10 relaxation in VASP, with the learned potential PET-MAD choosing the steps, 24 runs (159 to 171 atoms): 397 to 2,389 s each on 32 vCPUs (AMD EPYC, Intel Xeon).", "r²SCAN+rVV10 single point in VASP, after a rough start in RPBE, 30 runs (159 to 171 atoms): 274 to 1,209 s each on 32 vCPUs (AMD EPYC, Intel Xeon).", "r²SCAN+rVV10 relaxation of a molecule in VASP, with the learned potential PET-MAD choosing the steps, 4 runs (2 to 13 atoms): 51 to 480 s each on 8 vCPUs (AMD EPYC).", "r²SCAN+rVV10 single point of a molecule in VASP, after a rough start in RPBE, 4 runs (2 to 13 atoms): 108 to 684 s each on 8 vCPUs (AMD EPYC).", "search for the step's paths with the learned potential PET-MAD and D3(BJ) (171 atoms): 8,963 s on 16 vCPUs (AMD EPYC).", "searches for saddles and their ends with a learned potential, and not DFT, 3 runs (171 atoms): 24 to 233 s each on one shared H100.", "turning groups about their bonds, with no energies: 6 s on 4 vCPUs (Intel Xeon).", "r²SCAN+rVV10 search for saddles and their ends in VASP, with the learned potential PET-MAD choosing the steps (171 atoms): 18,195 s on 32 vCPUs (Intel Xeon).", "rev-vdW-DF2 single point in VASP, after a rough start in RPBE, 8 runs (165 to 171 atoms): 462 to 1,467 s each on 16 vCPUs (AMD EPYC, Intel Xeon).", "RPBE single point in VASP, after a rough start in RPBE, 8 runs (165 to 171 atoms): 293 to 1,185 s each on 16 vCPUs (AMD EPYC, Intel Xeon).", "HSE06-D3(BJ) single point in VASP, after a rough start in RPBE, 8 runs (165 to 171 atoms): 369 to 9,816 s each on 32 vCPUs (AMD EPYC, Intel Xeon).", "rev-vdW-DF2 single point of a molecule in VASP, after a rough start in RPBE, 2 runs (2 to 6 atoms): 31 to 633 s each on 8 vCPUs (AMD EPYC, Intel Xeon).", "RPBE single point of a molecule in VASP, after a rough start in RPBE, 2 runs (2 to 6 atoms): 15 to 224 s each on 8 vCPUs (AMD EPYC, Intel Xeon).", "HSE06-D3(BJ) single point of a molecule in VASP, after a rough start in RPBE, 2 runs (2 to 6 atoms): 19 to 60 s each on 8 vCPUs (Intel Xeon).", "r²SCAN+rVV10 force constants by finite differences in VASP, 7 runs (165 to 171 atoms): 4,976 to 11,630 s each on 32 vCPUs (AMD EPYC, Intel Xeon).", "r²SCAN+rVV10 force constants by finite differences in VASP, 2 runs (2 to 6 atoms): 254 to 2,970 s each on 8 vCPUs (AMD EPYC, Intel Xeon)."]}